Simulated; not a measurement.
{"property": "how strain changes a hop's barrier", "host": "In0.5Ga0.5As ordered in (001) planes", "formula": "InGaAs2", "defect": "an interstitial Na", "symbol": "Na_i", "method": "Plane-wave PAW DFT, in a supercell of 256 sites with one k-point away from Γ, Gaussian smearing of 0.01 eV and no symmetry, at 0 K and without vibrations, dispersion or spin–orbit coupling. The starts are the lowest form and the highest saddle of the lowest path for long-range travel that a search with elastic bands had found in r²SCAN, without strain and with an older build. r²SCAN relaxed the atoms to 0.005 eV/Å without strain, and to 0.01 at each strain of the series. The saddle, to twice those forces, came from a minimum-mode search that tested its curvature and order once but not its ends, and was mostly followed by relaxations across that mode and our own Newton steps along it. HSE06 and PBEsol each moved the atoms again, without strain. Each method has its own lattice and elastic constants, and its cutoff's middle is 450 eV in r²SCAN, 390 eV in HSE06 and 390 eV in PBEsol. Each relaxed cell was searched for lower electronic states. A strained one starts from the unstrained structure and magnetic order, so another form may come lower under strain. Dipoles come from the stress less the perfect supercell's, averaged over the defect's own symmetry. Charged formation energies have Kumagai and Oba's correction, with r²SCAN's static permittivity and its slope in the strain. Their dipoles take the band edge's own slope, in place of the program's estimated offset. A barrier is a plain difference of energies.", "known_error": "This kind missed its check against measurements. The main methods missed five measured migration volumes, all small, by 93% of their mean size on average. Only one was in a host with a gap, germanium, where r²SCAN has the right sign but over twice the size. No saddle's anisotropy was checked. A migration volume can depend on the supercell's size, mostly in oxides and Ge. In r²SCAN a larger supercell changed 13 of 77 migration volumes by over 10% and 0.5 Å³, with a median of 19% among those. Ten of them were among the 32 in oxides, and two among the five in Ge.", "definitions": "Strain and stress are positive in tension. The conventional cell's a lies along x and its b in the plane of x and y, and tensors are listed as xx, yy, zz, yz, xz and xy. The elastic dipole is minus the formation energy's slope in the strain, with the atoms' chemical potentials fixed. The relaxation volume is that energy's slope in the pressure, where 1 Å³ is 6.24 meV/GPa. It's the crystal's change of volume at a fixed number of sites. An atom's listed neighbours are only its nearest, and may leave out bonds that are over about a tenth longer. This ordered cell's [1 0 0] is zinc blende's [1 1 0]. A charged defect's values depend on where its electrons go, and have the Fermi level tied to the valence band's top unless they name the conduction band. Where a strain splits either edge, dipoles and slopes take its mean. The barrier is the saddle's energy over the lowest form's, which needn't lie beside it, and leaves out the defect's formation. The migration dipole is the saddle's less the mean over the lowest form's orientations, and a positive migration volume means that pressure raises the barrier. Under biaxial strain the crystal is a film on the named plane with a free face, and under uniaxial stress a bar along the named direction with free sides, both by linear elasticity. Slopes are for the printed orientation under each equivalent plane or direction. The series takes at each sign the one that lowers the energy most, as if the defect could turn, and does so for the form and the saddle separately, so it gives the easiest copy of this hop, which needn't be enough for long-range travel. The barrier's slopes hold only while a strain splits the lowest form's orientations by less than kT.", "notes": ["Another form lay within 0.15 eV of the lowest, and could fall below it under strain.", "Another path's top lay within 0.15 eV of this saddle, and could come lower under strain.", "This charge needn't be the stable one at a given Fermi level.", "Without strain, one such path runs only within one plane, or any equivalent one, and the search found none as low that spreads further."], "host_crystal": {"space_group": "P-4m2", "a_b_c_Å": {"r²SCAN": [4.153, 4.153, 5.922], "HSE06": [4.16, 4.16, 5.926], "PBEsol": [4.144, 4.144, 5.903]}, "volume_per_atom_Å3": {"r²SCAN": 25.54, "HSE06": 25.64, "PBEsol": 25.35}, "bulk_modulus_GPa": {"r²SCAN": 64, "HSE06": 64, "PBEsol": 61}, "elastic_constants_in_r²SCAN_GPa": {"C11": 118, "C12": 25, "C13": 48, "C33": 99, "C44": 46, "C66": 24}, "band_gap_eV": {"r²SCAN": 0.3, "HSE06": 0.61}, "gap_under_pressure_meV_per_GPa": {"r²SCAN": 96.0, "HSE06": 103.9}}, "lowest_form": {"charge": 1, "net_spin_μB": 0, "structure_in_r²SCAN": {"point_group_within_0.04_Å": "-42m", "in_words": "One Na lies between the sites, with 4 As at 2.69 Å, 2 Ga at 3.02 to 3.03 Å and 4 In at 3.05 to 3.06 Å.", "nearest_atoms_Å": ["Na 0.00 0.00 0.00", "As 0.00 2.14 -1.62", "As 0.00 -2.15 -1.62", "As -2.14 0.00 1.62", "As 2.15 0.00 1.62", "Ga 0.00 0.00 3.02", "Ga 0.00 0.00 -3.03", "In -2.16 2.16 0.00", "In 2.16 -2.16 0.00", "In -2.16 -2.16 0.00", "In 2.16 2.16 0.00"]}, "Bader_charges_and_volumes_in_r²SCAN": "Na +0.80 e and 7.8 Å³; the perfect host's As -0.80 e and 30.9 Å³; the perfect host's Ga +0.78 e and 17.3 Å³; the perfect host's In +0.83 e and 22.9 Å³", "elastic_dipole_eV": {"r²SCAN": [8.0, 8.0, 4.6, 0.0, 0.0, 0.0], "HSE06": [7.9, 7.9, 4.4, 0.0, 0.0, 0.0]}, "relaxation_volume_Å3": {"r²SCAN": 17.4, "HSE06": 17.0}, "relaxation_volume_with_the_Fermi_level_at_the_conduction_band_Å3": {"r²SCAN": 32.8, "HSE06": 33.7}}, "saddle": {"charge": 1, "net_spin_μB": 0, "structure_in_r²SCAN": {"point_group_within_0.04_Å": "m", "in_words": "One Na lies between the sites, with 3 As at 2.60 to 2.64 Å, 1 Ga at 2.67 Å and 2 In at 2.74 Å.", "nearest_atoms_Å": ["Na 0.00 0.00 0.00", "As -1.04 -2.21 -0.90", "As -1.04 2.21 -0.90", "As 1.13 0.00 2.38", "Ga -1.16 0.00 -2.40", "In 1.13 -2.34 0.86", "In 1.13 2.34 0.86"]}, "Bader_charges_and_volumes_in_r²SCAN": "Na +0.79 e and 8.1 Å³", "elastic_dipole_eV": {"r²SCAN": [6.5, 12.1, 6.2, 0.0, 2.7, 0.0], "HSE06": [6.4, 11.9, 6.0, 0.0, 2.7, 0.0]}, "relaxation_volume_Å3": {"r²SCAN": 20.8, "HSE06": 20.4}, "relaxation_volume_with_the_Fermi_level_at_the_conduction_band_Å3": {"r²SCAN": 36.2, "HSE06": 37.0}}, "hop": {"largest_moves_between_its_ends": "Na by (2.1, 0.0, -1.5) Å", "barrier_eV": {"r²SCAN": 0.8, "HSE06": 0.81, "PBEsol": 0.74}, "migration_dipole_eV": {"r²SCAN": [-1.5, 4.0, 1.6, 0.0, 2.7, 0.0], "HSE06": [-1.5, 4.0, 1.6, 0.0, 2.7, 0.0], "PBEsol": [-1.4, 3.7, 1.4, 0.0, 2.6, 0.0]}, "migration_volume_Å3": {"r²SCAN": 3.4, "HSE06": 3.4, "PBEsol": 3.2}, "slopes_of_the_barrier": {"meV_per_%_of_biaxial_strain": {"(0 0 1)": {"r²SCAN": -10, "HSE06": -10, "PBEsol": -8}}, "meV_per_%_of_strain_under_uniaxial_stress": {"[1 0 0]": {"r²SCAN": 23, "HSE06": 23, "PBEsol": 24}, "[0 1 0]": {"r²SCAN": -33, "HSE06": -33, "PBEsol": -31}}}, "classical_rates_with_an_assumed_prefactor_of_1e13_per_s": {"at_400_°C": {"log10_of_hops_per_s": {"r²SCAN": 7.0, "HSE06": 7.0, "PBEsol": 7.4}, "factor_at_1_GPa_of_pressure": {"r²SCAN": 0.69, "HSE06": 0.69, "PBEsol": 0.71}, "range_of_the_methods_in_decades": 0.5}}}, "agreement_of_the_methods": "Each of the defect's volumes and slopes has 2 to 3 methods. Of the 8 that aren't close to zero, they agree on every sign, and their range is a median 3% of the largest size.", "series_in_r²SCAN": {"hydrostatic_pressure": {"volume_change_%": [-1.5, 0.0, 1.5], "pressure_GPa": [1.0, 0.0, -0.92], "lowest_form": {"mean_distance_from_Na_to_its_4_nearest_As_Å": [2.678, 2.689, 2.701]}, "saddle": {"mean_distance_from_Na_to_its_3_nearest_As_Å": [2.602, 2.613, 2.625]}, "barrier_eV": [0.825, 0.805, 0.784]}, "biaxial_strain_on_(0 0 1)": {"strain_%": [-2.0, -1.0, 0.0, 1.0, 2.0], "stress_GPa": [-2.09, -1.0, 0.0, 0.94, 1.8], "volume_change_per_unit_strain": 1.04, "lowest_form": {"mean_distance_from_Na_to_its_4_nearest_As_Å": [2.675, 2.682, 2.689, 2.698, 2.706]}, "saddle": {"mean_distance_from_Na_to_its_3_nearest_As_Å": [2.598, 2.606, 2.613, 2.621, 2.63]}, "barrier_eV": [0.819, 0.813, 0.805, 0.794, 0.78]}, "uniaxial_stress_along_[1 0 0]_unless_another_is_named": {"strain_%": [-1.0, 0.0, 1.0], "stress_GPa": [-0.98, 0.0, 0.93], "volume_change_per_unit_strain": 0.51, "lowest_form": {"mean_distance_from_Na_to_its_4_nearest_As_Å": [2.686, 2.689, 2.693]}, "saddle": {"direction": ["[1 0 0]", null, "[0 1 0]"], "mean_distance_from_Na_to_its_3_nearest_As_Å": [2.612, 2.613, 2.62]}, "barrier_eV": [0.781, 0.805, 0.772]}}, "run_times": ["r²SCAN relaxation and search for lower states of the perfect supercell, in the DFT code (256 atoms): 312 s on 32 vCPUs (AMD EPYC).", "r²SCAN relaxation and search for lower states, in the DFT code (257 atoms): 501 s on 32 vCPUs (AMD EPYC).", "r²SCAN relaxations and searches for lower states under strain of the perfect supercell, in the DFT code, 4 runs (256 atoms): 576 to 941 s each on 32 vCPUs (AMD EPYC).", "r²SCAN relaxations and searches for lower states under strain, in the DFT code (257 atoms): 3,022 s on 32 vCPUs (AMD EPYC).", "r²SCAN saddle search and search for lower states, in the DFT code (257 atoms): 1,527 s on 32 vCPUs (AMD EPYC).", "r²SCAN saddle searches and searches for lower states under strain, in the DFT code (257 atoms): 2,514 s on 32 vCPUs (AMD EPYC).", "HSE06 relaxation and search for lower states of the perfect supercell, in the DFT code (256 atoms): 104 s on one H200.", "HSE06 relaxation and search for lower states, in the DFT code (257 atoms): 96 s on one H200.", "HSE06 saddle search and search for lower states, in the DFT code (257 atoms): 98 s on one H100.", "PBEsol relaxation and search for lower states of the perfect supercell, in the DFT code (256 atoms): 207 s on 32 vCPUs (AMD EPYC).", "PBEsol relaxation and search for lower states, in the DFT code (257 atoms): 244 s on 32 vCPUs (AMD EPYC).", "PBEsol saddle search and search for lower states, in the DFT code (257 atoms): 233 s on 32 vCPUs (AMD EPYC)."]}